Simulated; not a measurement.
{"formula": "Sb(SeH)Se", "space_group": "Pnma", "property": "electric field gradients and quadrupole couplings", "method": {"name": "r²SCAN+rVV10", "program": "dft", "known_error": "In our tests on 74 crystals, 83 quadrupole couplings of various elements lay typically 10% from the measured ones, and within 25% four times in five, though small ones can be far off."}, "notes": ["The gradients are for atoms at rest. Vzz is the tensor's principal value of largest size. A coupling is the size of eQVzz/h, for the isotope's tabulated quadrupole moment Q (Stone, IAEA, INDC(NDS)-0833, 2021). A site's number counts its element's sites in the structure's order.", "Spin–orbit coupling is left out, which can move the gradients at and beside Sb. In our tests it moved some heavy elements' by next to nothing, and Bi's in Bi₂Se₃ by over half.", "Our tests had no ²H.", "The remaining notes are on the crystal's structure and ground state.", "The gap in r²SCAN+rVV10 is typically 20 to 30% too narrow, by our tests."], "caution": "The crystal's structure or ground state is in some doubt; see the notes after the results.", "structure": {"cell": {"a": 8.903, "b": 4.062, "c": 10.139}, "sites": [["Sb", "4c", 0.0975, 0.25, 0.1489], ["H", "4c", 0.4077, 0.25, 0.909], ["Se", "4c", 0.0339, 0.25, 0.6854], ["Se", "4c", 0.3325, 0.25, 0.4565]], "relaxed_in": "r²SCAN+rVV10", "starting_structure": "a calculated one from the Open Quantum Materials Database"}, "values": {"sites": {"Sb": {"Vzz_1e21_V_per_m2": -20.9, "asymmetry": 0.05, "Vzz_axis": "towards a neighbouring Se", "isotope": "121Sb", "quadrupole_coupling_size_MHz": 274, "highest_NQR_line_MHz": 82.3}, "H": {"Vzz_1e21_V_per_m2": 1.65, "asymmetry": 0.01, "isotope": "2H", "quadrupole_coupling_size_MHz": 0.114, "highest_NQR_line_MHz": 0.086}, "Se1": {"Vzz_1e21_V_per_m2": 24.8, "asymmetry": 0.05}, "Se2": {"Vzz_1e21_V_per_m2": 20.5, "asymmetry": 0.04}}}, "ground_state": {"method": "r²SCAN+rVV10", "program": "dft", "energy_above_hull_meV_per_atom": 0, "magnetic_order": "none"}, "notes_on_the_results": {"notes": ["Among the atoms of Sb, Vzz lies along 2 different directions.", "By Löwdin's projections, Sb's p orbital along the axis of Vzz holds 0.92 electrons, and the two across it 0.79 each on average. These counts move charge from anions to cations, so they compare only between sites with like neighbours, and to about 0.03 electron. In our tests an imbalance of under 0.2 electron followed the gradient poorly.", "The remaining notes are on the crystal's structure and ground state.", "The crystal's relaxation moved far from the starting structure."]}, "run_times": {"this_property": ["r²SCAN+rVV10 single point with electric field gradients (16 atoms, 108 k-points): 13 s on 16 vCPUs (Intel Xeon).", "r²SCAN+rVV10 single point (16 atoms, 108 k-points): 20 s on 16 vCPUs (Intel Xeon).", "Together these used 8.8 vCPU-minutes."]}}